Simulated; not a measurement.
{"formula": "RhBi2", "space_group": "Pnnm", "property": "relaxed structure and formation energy", "method": {"name": "r²SCAN+rVV10", "program": "dft"}, "notes": ["A learned potential took the relaxation's first steps, and DFT finished it. No distortion of lower symmetry was looked for, except any that an order of spins or orbitals brings, so the crystal may be unstable against one.", "The values with spin–orbit coupling rest on a further run, with no atom moved. All the others leave it out. In our tests on four compounds of Pb, formation energies lay 0.12 eV per atom below measured enthalpies on average without the coupling, and 0.03 below with it.", "The hull is built from a list of measured and predicted phases of these elements, in the same method. Most of those were relaxed by a learned potential and then loosely by DFT, which in a few left the potential's cell as it was.", "In our tests the cohesive energies of 22 transition metals missed by 0.4 eV per atom on average, and a compound carries its elements' errors in proportion.", "Without spin–orbit coupling, which lowers free atoms of Tl, Pb, Bi and Po, the cohesive energy is too high.", "The states at the Fermi level are averaged over about 0.1 eV.", "The formation energy is relative to fcc Rh and rhombohedral Bi."], "structure": {"cell": {"a": 5.933, "b": 6.847, "c": 3.615}, "sites": [["Rh", "2a", 0, 0, 0], ["Bi", "4g", 0.1984, 0.3575, 0]], "relaxed_in": "r²SCAN+rVV10", "before_relaxation": {"source": "a calculated one from the Open Quantum Materials Database", "space_group": "Pnnm", "cell": {"a": 6.04, "b": 6.913, "c": 3.61}, "sites": [["Rh", "2a", 0, 0, 0], ["Bi", "4g", 0.1971, 0.3572, 0]]}}, "values": {"formation_energy_eV_per_atom": -0.221, "energy_above_hull_meV_per_atom": 12, "cohesive_energy_eV_per_atom": 3.86, "band_gap_eV": 0.0, "states_at_fermi_level_per_eV_per_atom": 0.3, "unenhanced_sommerfeld_coefficient_mJ_per_K2_per_mol_of_atoms": 0.71, "density_g_per_cm3": 11.78, "volume_Å3_per_atom": 24.47, "magnetic_order": "none", "formation_energy_with_spin_orbit_eV_per_atom": -0.168, "band_gap_with_spin_orbit_eV": 0.0, "states_at_fermi_level_with_spin_orbit_per_eV_per_atom": 0.31, "dimensions_of_bonding": 3, "is_polar": false, "nearest_neighbours_Å": {"Rh–Bi": 2.72}, "neighbours": {"Rh": "6 Bi at 2.72 Å [octahedron, angles 83 to 97°]", "Bi": "3 Rh at 2.72 Å and 1 Bi at 3.06 Å"}, "shortest_distances_of_other_pairs_Å": {"Rh–Rh": 3.62}, "lowest_mixture_of_other_formulas": [{"formula": "RhBi3", "space_group": "Im-3", "share_of_atoms": 0.667, "formation_energy_eV_per_atom": -0.173, "structure_is_by_analogy": true}, {"formula": "RhBi", "space_group": "P6_3/mmc", "share_of_atoms": 0.333, "formation_energy_eV_per_atom": -0.202, "structure_is_from": "the Materials Project"}], "energy_above_that_mixture_meV_per_atom": -38}, "measured": ["Measured at an unlisted temperature, in space group P2_1/c: a = 6.921 Å, b = 6.795 Å, c = 6.961 Å and β = 117.73° (Acta Chemica Scandinavica 25, 411, 1971; COD 1540264). The relaxed volume is 1.4% larger. The relaxed crystal is more symmetric than the measured one: its cell's shape differs by strains of up to 0.7%, and its atoms are displaced by up to 0.19 Å. The measured crystal has twice as many atoms in its primitive cell.", "Measured on RhBi2 (phase not stated): band gap 0 eV (a metal, no gap).", "Measured on RhBi2 (arsenopyrite, P21/c): density 11.86 g/cm³ (298 K).", "Measured on RhBi2 (α, P21/c): density 11.94 g/cm³ (X-ray).", "Measured on RhBi2 (α, P21/c): density 11.86 g/cm³ (pycnometric).", "Measured on Bi2Rh (P21/c): volume 24.14 Å³/atom (diffraction)."], "notes_on_the_results": {"notes": ["The crystal lies 12 meV per atom above another structure of this formula, a measured one (COD 1540264) in space group P2_1/c. That structure has a formation energy of −0.232 eV per atom and 24.4 Å³ per atom, and is listed with 12 atoms in its primitive cell. On its own mesh of k-points, that structure's gap is zero in r²SCAN+rVV10.", "No lower state came from starting with parallel spins."], "on_the_method": {"known_error": "On compounds with a large volume per atom in our tests, it missed measured formation enthalpies by 0.06 eV per atom and volumes by 1.7% on average. Its competing phases and elements may have used any of our builds. Put on one zero, their energies agreed within 0.13 meV per atom in nine of ten, but about one magnetic run in fifty ended in another state."}}, "run_times": {"relaxation_and_ground_state": ["The learned potential PET-MAD, first guess at the structure, which DFT may not use (6 atoms): 10 s on 4 vCPUs (Intel Xeon).", "r²SCAN+rVV10 single point, 5 runs (6 atoms): from 7 s (60 k-points, spin-polarised) to 23 s (224 k-points, spin-polarised, light settings) on 4 vCPUs (Intel Xeon), summing to 76 s.", "r²SCAN+rVV10 relaxation, 2 runs (6 atoms): 5 s (240 k-points, 6 steps) and 8 s (588 k-points, 4 steps) on 16 vCPUs.", "r²SCAN+rVV10 single point with band energies (6 atoms, 320 k-points, bands at 256 k-points): 9 s on 16 vCPUs (Intel Xeon).", "r²SCAN+rVV10 single point with density of states (6 atoms, 160 k-points, 1,280-point k-mesh for the density of states): 11 s on 16 vCPUs (Intel Xeon).", "r²SCAN+rVV10+SOC single point with density of states (6 atoms, 160 k-points, 1,280-point k-mesh for the density of states): 20 s on 16 vCPUs (Intel Xeon).", "Together these used 20 vCPU-minutes."]}}